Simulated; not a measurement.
{"property": "capture of carriers at a defect's level", "host": "β-Si₃N₄", "formula": "Si3N4", "space_group": "P6_3/m", "defect": "Ge on a site of Si next to an interstitial H", "symbol": "Ge_Si–H_i", "level": "(-2/-3)", "method": "Every value is calculated by DFT, and not measured, in our plane-wave PAW DFT code. Each is under its method's name: the screened hybrid HSE06; DD-r²SCAN, which is r²SCAN with a share of 1/ε∞ = 0.248 of unscreened exact exchange; the middle-range hybrid HISS; or plain r²SCAN, whose gap is too narrow. The cell has 168 sites, on r²SCAN's lattice, with one mean-value k-point and smooth cutoffs centred on 480 eV (HSE06 and HISS) and 510 eV (DD-r²SCAN and r²SCAN). Each charge's start came from a search of many sites, shapes and spins in r²SCAN and HSE06, on an earlier build. HSE06 relaxed those starts. To find two states that a downhill path joins, one charge's structure is then given the other charge and relaxed. Each method relaxed both states at those spins, and followed each along the line through the minima, with closed shells kept unpolarised. Lower electronic states were searched for at both minima's structures, and not at the other points. The points take a looser SCF tolerance than the default, which moved a test's energy by under 0.2 meV. Where the carrier leaves its orbital on the defect, the difference of the two curves is extended as a straight line. Levels have Kumagai and Oba's correction (Phys. Rev. B 89, 195205), and count from that method's own band edges. The ions beyond the cell are added, as a second vibration that a point charge displaces, to the relaxation energies, Huang–Rhys factors, light, barriers and cross-sections. Cross-sections follow Alkauskas, Yan and Van de Walle (Phys. Rev. B 90, 075202), on each method's anharmonic curves. All take HSE06's electron–phonon coupling with the bands within 26 meV of the edge, uncorrected for the cell's charge, and a point charge's Sommerfeld factor at HSE06's harmonic mean mass. That analysis is by our own code. There is no spin–orbit coupling, dispersion term, vibrational entropy or narrowing of the gap by vibrations.", "lab_check": {"result": "This kind missed most of the marks that were set before it was compared with measurements. Only its levels passed. The figures are HSE06's, mostly for Si, Ge and GaN, and no gate oxide or silicon nitride was checked.", "levels": "Passed in HSE06 and DD-r²SCAN, and missed in the other two. 55 of 57 were found, and missed by 0.13 eV on average (10% of the gap), and by up to 0.67. DD-r²SCAN's missed by 0.13, HISS's by 0.18 and r²SCAN's by 0.28. Differences within a host missed by 0.14 eV, which is 90% of their mean size, though those over 0.2 eV had the right sign in 93% of pairs. The only three in oxides (Ga₂O₃ and ZnO) were all about 0.4 eV too shallow (34 to 71% of their depth). HSE06's gaps of GaN and AlN are 8% too narrow, and the other hybrids' 5 to 16% too wide. Oxides' gaps may be further off.", "relaxation_energies": "Missed. 20 were too large by 0.17 eV on average (53% of the measured mean), as an offset and not a factor, and the other hybrids' were larger still. In GaN about 0.07 eV of that comes from how the measured ones are defined. Changes within a host were good to 28%, and those over 0.1 eV had the right sign in 96% of pairs. Ten phonon energies were 37% too low, largely as they leave out the ions beyond the cell.", "light": "Missed. All 16 energies were too low, by 0.45 eV on average (17%; DD-r²SCAN's missed by 12% and HISS's by 11%) and by up to 1.3 in ZnO, though changes over 0.2 eV within a host all had the right sign. Ten widths in GaN were within 11% on average, but their order was unreliable.", "cross_sections": "Missed badly. 30 of 44 got a value. The 16 that release under three times their relaxation energy were off by a median factor of 10, and by up to 10⁵. The other 14 were off by a median factor of about 6,000, and by up to 10¹⁰ or more, nearly all too low, as were all 7 at attractive centres.", "barriers": "Missed. The cross-sections' own had a value for only 11, which missed by 0.02 eV on average, or as much as their size. Of the 16 classical barriers on the curves, 8 were under 0.1 eV, and the rest were 0.12 to 2.3 eV. So a high barrier or a small cross-section here doesn't show that the real capture is slow."}, "known_error": "A random sample, of 69 levels of 25 defects, was repeated in HSE06 in a cell about twice as large, at one k-point. In gaps over 2 eV the levels moved by 0.3% of the gap on average, the relaxation energies by 1.5% of their mean and the barriers by 5% of theirs. In narrower gaps those were 1.3%, 7% and 27%, the last mostly in a few cases. Cross-sections typically moved under twofold, but at worst by over 10⁵ (in Ge). By the later, fuller set of those repeats, about one in nine distances between the minima, and one in seven Huang–Rhys factors, moved by 10% or more. Searching 26 crossings in all coordinates changed their barriers by about 20% of their mean, and lowered 5 by over 0.1 eV. In a small cell, VASP's HSE06 repeated 172 sums of the two relaxation energies to 0.3% of their mean in the wider gaps, and to 0.5% in the narrower. In one more it ended in another electronic state, and was 55% higher. A barrier that rests on an extended curve is rough. Searching 61 defects again, with three times the random moves, found a lower state at 7 of their 183 stable charges (4%).", "definitions": "Q is the mass-weighted distance along the straight line from the higher charge's minimum (x = 0) to the lower's (x = 1). A charge's relaxation energy is its energy at the other's structure above its own minimum. Its phonon energy is from the cell's curvature along Q about that minimum, and its Huang–Rhys factor counts the phonons in its relaxation. A barrier on the curves is the least classical energy at which the two states meet, with the carrier at its band's edge. Tunnelling or a crossing off the line can make a real activation energy far lower, and a repulsive centre's field adds to it. Marcus's is (released − λ)²/4λ, for the mean relaxation energy λ, where the two are within twofold. A capture is inverted if it releases more than the final charge's relaxation energy. Light's energies are vertical ones, between the level and that band's edge. They're given where they lie in the gap and both charges keep the carrier on the defect, and don't show that it glows. A width is at half height, for a Gaussian. It takes one vibration along the line for all those in the cell, and so is narrower than they would give wherever soft and stiff ones both take part. A cross-section is for direct capture by many phonons alone, into one final structure, and is the coefficient over √(3kT/m), with the density-of-states mass. It leaves out capture through excited or hydrogen-like states, other vibrations, Auger capture and light, so a real one can be far larger. The carrier is taken to be in its band, though many oxides trap holes by themselves. A host's atom between the sites, with an empty site beside it, has sometimes just swung aside by about 1 Å, with its bonds whole. A small v is a vacancy.", "notes_with_values_in_HSE06_unless_they_name_another_method": ["Some of these results are doubtful; see the notes after them."], "band_gap_eV": {"HSE06": 5.77, "DD-r²SCAN": 6.95, "HISS": 6.62, "r²SCAN": 4.99}, "level_above_valence_band_eV": {"HSE06": 5.75, "DD-r²SCAN": 6.45, "HISS": 6.44, "r²SCAN": 5.12}, "distance_between_the_minima_u½Å": {"HSE06": 2.19, "DD-r²SCAN": 2.13, "HISS": 2.25, "r²SCAN": 2.07}, "longest_move_of_an_atom_Å": {"HSE06": 0.2, "DD-r²SCAN": 0.2, "HISS": 0.21, "r²SCAN": 0.19}, "part_of_each_relaxation_energy_from_ions_beyond_the_cell_eV": 0.21, "states": [{"charge": -2, "net_spin_μB": 1, "structure_in_HSE06": "One Ge lies between the sites, with 2 N at 1.99 to 2.07 Å. One H lies between the sites, with 1 N at 1.02 Å. A 4-fold site of Si is empty, 1.95 Å from the Ge and 0.87 Å from the H. Those two atoms are 2.81 Å apart.", "relaxation_energy_eV": {"HSE06": 1.12, "DD-r²SCAN": 1.14, "HISS": 1.19, "r²SCAN": 1.06}, "phonon_energy_meV": {"HSE06": 39, "DD-r²SCAN": 40, "HISS": 39, "r²SCAN": 39}, "Huang_Rhys_factor": {"HSE06": 25.0, "DD-r²SCAN": 25.0, "HISS": 27.0, "r²SCAN": 23.0}}, {"charge": -3, "net_spin_μB": 0, "structure_in_HSE06": "One Ge lies between the sites, with 2 N at 2.05 to 2.08 Å and 1 Si at 2.34 Å. One H lies between the sites, with 1 N at 1.02 Å. A 4-fold site of Si is empty, 1.99 Å from the Ge and 0.87 Å from the H. Those two atoms are 2.84 Å apart.", "relaxation_energy_eV": {"HSE06": 0.97, "DD-r²SCAN": 1.02, "HISS": 1.03, "r²SCAN": 0.92}, "phonon_energy_meV": {"HSE06": 45, "DD-r²SCAN": 46, "HISS": 46, "r²SCAN": 45}, "Huang_Rhys_factor": {"HSE06": 19.0, "DD-r²SCAN": 19.0, "HISS": 20.0, "r²SCAN": 18.0}}], "electron_capture": {"reaction": "Ge_Si–H_i(-2) + e⁻ → Ge_Si–H_i(-3)", "centre": "repulsive", "energy_released_eV": {"HSE06": 0.01, "DD-r²SCAN": 0.5, "HISS": 0.19, "r²SCAN": -0.13}, "barrier_on_the_curves_eV": {"DD-r²SCAN": 0.08}, "Marcus's_barrier_eV": {"HSE06": 0.25, "DD-r²SCAN": 0.08, "HISS": 0.19, "r²SCAN": 0.32}, "absorbed_light_that_frees_the_carrier_eV": {"HSE06": 1.13, "DD-r²SCAN": 1.64, "HISS": 1.38, "r²SCAN": 0.93}, "doubts_on_the_cross_section": "With the coupling at Ge_Si–H_i(-2) instead, HSE06 gives 1.9e-22 cm². A point charge overstates the repulsion of so heavy or weakly screened a carrier.", "direct_multiphonon_cross_section_at_300_K_cm²": {"HSE06": 2e-24, "DD-r²SCAN": 4e-21, "HISS": 3.2e-23, "r²SCAN": "under 1e-24"}, "its_range_among_the_hybrids_in_decades": 3.3, "in_HSE06": {"coupling_eV_per_u½Å": 0.026, "coupling_taken_at": "Ge_Si–H_i(-3)", "Sommerfeld_factor_at_300_K": 1.1e-05, "coefficient_at_300_K_cm³_per_s": 2.8e-17, "cross_section_cm²": {"150 K": "under 1e-24", "450 K": 1.2e-22}}}, "hole_capture": {"reaction": "Ge_Si–H_i(-3) + h⁺ → Ge_Si–H_i(-2)", "centre": "attractive", "energy_released_eV": {"HSE06": 5.75, "DD-r²SCAN": 6.45, "HISS": 6.44, "r²SCAN": 5.12}, "barrier_on_the_curves_eV": {"HSE06": "over 2.5", "DD-r²SCAN": "over 2.5", "HISS": "over 2.5", "r²SCAN": "over 2.5"}, "Marcus's_barrier_eV": {"HSE06": "over 2.5", "DD-r²SCAN": "over 2.5", "HISS": "over 2.5", "r²SCAN": "over 2.5"}, "emitted_light_eV": {"HSE06": 4.64, "DD-r²SCAN": 5.31, "HISS": 5.25, "r²SCAN": 4.06}, "its_width_at_0_K_eV": {"HSE06": 0.6, "DD-r²SCAN": 0.61, "HISS": 0.61, "r²SCAN": 0.59}, "doubts_on_the_cross_section": "In HSE06 the capture releases over three times its relaxation energy, where one vibration gives far too little, and other routes usually take over. An attractive centre often captures much faster through its hydrogen-like states.", "direct_multiphonon_cross_section_at_300_K_cm²": {"HSE06": "under 1e-24", "DD-r²SCAN": "under 1e-24", "HISS": "under 1e-24", "r²SCAN": "under 1e-24"}, "in_HSE06": {"coupling_eV_per_u½Å": 0.053, "coupling_taken_at": "Ge_Si–H_i(-2)", "Sommerfeld_factor_at_300_K": 62.0}}, "agreement_between_methods": {"the_level_lies": {"in the gap's upper half": "HSE06, DD-r²SCAN and HISS", "outside the gap": "r²SCAN"}, "the_lower_barrier_on_the_curves_is": {"the electron's": "HSE06, DD-r²SCAN, HISS and r²SCAN"}, "the_electron's_capture_is": {"not inverted": "HSE06, DD-r²SCAN, HISS and r²SCAN"}, "the_hole's_capture_is": {"inverted": "HSE06, DD-r²SCAN, HISS and r²SCAN"}, "range_of_λ_among_the_hybrids_as_percent_of_its_mean": 6}, "atoms_in_HSE06": {"orbital_that_takes_the_carrier": "By Löwdin's projections at x = 0.5 and one k-point, which can make like atoms differ, it has 59% on Ge1 (mostly p) and 9% on Si1 (mostly p), and 3% on the half of the atoms that is furthest from the defect.", "bonds_and_near_distances_that_change_most_Å_from_-2_to_-3": ["Si1–Ge1 2.656 → 2.343", "Si1–N7 1.739 → 1.854", "N3–Ge1 1.988 → 2.052", "N5–Si1 1.763 → 1.806", "N3–Si1 1.687 → 1.724", "Si1–N6 1.751 → 1.786"], "columns": "atom | place at x = 0, in Å from the defect's middle | move to x = 1, in Å | moments at x = 0 and 1, in μB | Bader charges likewise", "nearest_atoms": ["Ge1 | -1.29 -0.89 0.23 | 0.03 -0.08 0.13 | 0.47 0.00 | 0.64 0.18", "H1 | 1.02 0.64 -0.18 | 0.00 -0.01 0.00 | 0.00 0.00 | 0.47 0.48", "N1 | 1.97 0.99 -0.06 | 0.00 0.00 0.00 | 0.00 0.00 | -2.07 -2.08", "N2 | -0.70 0.68 1.45 | 0.01 0.02 0.02 | 0.03 0.00 | -2.23 -2.23", "N3 | 0.55 -1.60 -0.03 | 0.10 0.04 -0.07 | 0.03 0.00 | -2.26 -2.22", "N4 | -0.58 0.88 -1.61 | 0.04 0.11 -0.05 | 0.06 0.00 | -2.29 -2.31", "Si1 | 0.49 -2.47 1.41 | -0.16 0.12 -0.02 | 0.07 0.00 | 3.16 2.89", "N5 | -0.85 -3.61 1.43 | 0.04 -0.15 0.00 | 0.05 0.00 | -2.41 -2.40", "N6 | 0.48 -1.50 2.86 | 0.07 0.03 0.06 | 0.02 0.00 | -2.40 -2.40", "N7 | 1.89 -3.51 1.45 | -0.07 0.05 0.00 | 0.00 0.00 | -2.40 -2.37"]}, "curves_in_HSE06": {"columns": "x | Q in u½Å | the cell's energy in eV above its own minimum, of Ge_Si–H_i(-2) | of Ge_Si–H_i(-3). Brackets mark a point that the curve leaves out, as one charge's electrons are changing their state there or before it, and a dash one that wasn't obtained.", "points": ["-1.61 | -3.52 | 2.611 | –", "-1.21 | -2.65 | 1.417 | (2.851)", "-0.82 | -1.79 | 0.619 | (2.024)", "-0.41 | -0.89 | 0.145 | 1.325", "0.00 | 0.00 | 0.000 | 0.763", "0.25 | 0.55 | 0.054 | 0.472", "0.50 | 1.09 | 0.215 | 0.232", "0.75 | 1.64 | 0.495 | 0.064", "1.00 | 2.19 | 0.909 | 0.000", "1.38 | 3.01 | 1.836 | 0.187", "1.66 | 3.63 | 2.812 | 0.633", "1.95 | 4.26 | 4.091 | 1.430", "2.23 | 4.88 | 5.694 | 2.632"]}, "host_crystal": {"primitive_cell_Å": ["0.0000 0.0000 -2.9061", "3.8027 -6.5865 0.0000", "-7.6055 0.0000 0.0000"], "supercell_matrix": [[0, 2, 1], [0, 1, -1], [-4, -1, 0]], "nearest_image_Å": 13.2, "means_over_directions_in_r²SCAN": {"optical_permittivity": 4.02, "static_permittivity": 7.75, "mean_longitudinal_optical_phonon_meV": 130}, "masses_of_one_band_and_valley_in_HSE06": {"electron": {"density_of_states": 0.71, "harmonic_mean": 0.47}, "hole": {"density_of_states": 1.0, "harmonic_mean": 0.96}}}, "notes_on_the_results": {"notes_with_values_in_HSE06_unless_they_name_another_method": ["In Ge_Si–H_i(-2), Ge has left its site.", "Ge_Si–H_i(-2) is never the lowest charge (a negative U), by at least 0.26 eV: -1 and -3 are equal at 5.50 eV from the valence band's edge.", "This Ge_Si–H_i(-3) lies 0.52 eV above the lowest that was found at that charge, and so is metastable. The level between the two charges' lowest states is at 5.24 eV from the valence band's edge.", "In Ge_Si–H_i(-3), Ge has left its site.", "In the search for starts this pair at -3 lay above its separated parts at every Fermi level, so there it isn't bound, and would last only while they can't move.", "In r²SCAN the level lies outside the gap, so one of the two charges would give up its carrier to a band."]}, "run_times": ["HSE06 relaxation and search for lower electronic states in our DFT code, 4 runs (169 atoms): 19 to 23 s each on one H100.", "HSE06 in our DFT code: both charges' relaxations, the points of both curves, and the searches for lower electronic states (169 atoms): 128 s on one H100.", "HSE06 relaxation of the perfect supercell, and band edges in the primitive cell, in our DFT code (168 atoms): 27 s on one H200.", "HSE06 electron–phonon couplings with the band edges in our DFT code (169 atoms): 111 s on one H100.", "DD-r²SCAN in our DFT code: both charges' relaxations, the points of both curves, and the searches for lower electronic states (169 atoms): 170 s on one H100.", "DD-r²SCAN relaxation of the perfect supercell, and band edges in the primitive cell, in our DFT code (168 atoms): 17 s on one H200.", "HISS in our DFT code: both charges' relaxations, the points of both curves, and the searches for lower electronic states (169 atoms): 172 s on one H100.", "HISS relaxation of the perfect supercell, and band edges in the primitive cell, in our DFT code (168 atoms): 37 s on one H200.", "r²SCAN in our DFT code: both charges' relaxations, the points of both curves, and the searches for lower electronic states (169 atoms): 587 s on 32 vCPUs (AMD EPYC 9755).", "r²SCAN relaxation of the perfect supercell, and band edges in the primitive cell, in our DFT code (168 atoms): 12 s on 32 vCPUs (AMD EPYC)."]}